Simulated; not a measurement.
{"formula": "TbYbS3", "space_group": "Cmcm", "property": "refractive index and optical absorption", "method": {"name": "r²SCAN by independent particles, moved to HSE06's gap, without excitons, local fields, phonons or spin–orbit coupling", "program": "our DFT code", "known_error": "In our test on PbTe, whose gap spin–orbit coupling nearly closes, this method falsely made it a solar cell of 28% efficiency."}, "notes": ["Spin–orbit coupling, which is left out, splits a partly filled f shell, and may change the gap and this spectrum markedly.", "Spin–orbit coupling, which is left out, may lower the onsets.", "The onsets share the error of HSE06's gap. We have no test on such magnets, and in our tests on 44 magnetic insulators of 3d metals HSE06 missed the measured gap by 0.7 eV on average.", "The remaining notes are on the crystal's structure and ground state.", "Tb is calculated as trivalent, with its 4f electrons held in the core, so their moment and levels are left out. Its PAW file is pslibrary's, regenerated with an added f projector that was set by agreement with VASP.", "r²SCAN binds trivalent Yb too weakly, by about 0.6 eV for each Yb atom beyond its usual error, and divalent YbCl₂ by 0.4, in our tests against measurement. It also puts Yb's filled 4f levels too high, which narrows the gap of a compound of divalent Yb or closes it.", "Beside the open 4f shell of trivalent Ce, Eu or Yb, the gap in r²SCAN usually opens at the 4f levels, and was 4 to 8 times too narrow in our tests on five oxides.", "The ground state's values with spin–orbit coupling are our DFT code's without it, plus the changes that VASP finds in r²SCAN, since our DFT code can't add it with our PAW files that hold 4f electrons in the core.", "r²SCAN can choose the wrong magnetic order, or give one to a crystal that really has none."], "caution": "Some of these results are doubtful; see the notes after them.", "structure": {"cell": {"a": 3.8, "b": 12.503, "c": 9.406}, "sites": [["Tb", "4c", 0, 0.2509, 0.25], ["Yb", "4a", 0, 0, 0], ["S", "4c", 0, 0.9062, 0.25], ["S", "8f", 0, 0.3547, 0.5702]], "relaxed_in": "r²SCAN", "starting_structure": "a guess, made by putting other elements into another crystal's structure, and relaxing or resizing it with learned potentials"}, "values": {"refractive_index_at_long_wavelengths": 2.94, "electronic_permittivity": 8.67, "refractive_index_at_589_nm": 1.76, "refractive_index_at_589_nm_by_polarisation": {"along a": 1.53, "along b": 2.43, "along c": 1.46}, "birefringence_at_long_wavelengths": 0.203, "birefringence_at_589_nm": 0.969, "abbe_number": null, "onset_of_direct_absorption_at_1_per_μm_eV": 1.7, "onset_above_band_gap_eV": 0.09, "onset_of_direct_absorption_at_10_per_μm_eV": 1.83, "direct_absorption_at_589_nm_per_μm": 58, "efficiency_of_an_ideal_solar_cell_0.5_μm_thick_by_direct_absorption_percent": 26.9}, "ground_state": {"method": "r²SCAN", "program": "our DFT code", "energy_above_hull_meV_per_atom": 34, "magnetic_order_without_the_4f_moments_of_Tb": "antiferromagnetic"}, "notes_on_the_results": {"notes": ["Spin–orbit coupling takes much of r²SCAN's gap, so this spectrum, which lacks it, may be far from the real one.", "Every transition is moved up by 1.51 eV, which makes the least direct gap 1.69 eV, as in HSE06. The band gap in HSE06 is 1.61 eV, and without phonons nothing is absorbed between the two.", "The transition across r²SCAN's least direct gap is forbidden or nearly so: its Kane energy 2|p|²/m is under 0.01 eV. No transition at that point up to 3.0 eV higher has a mean Kane energy of 1 eV.", "Some polarisation reaches 1 per μm at 1.69 eV, and at 1.80 eV all of them do, a spread of 0.11 eV. By axis, it is first reached at 1.80 eV along a, 1.78 eV along b and 1.69 eV along c.", "Up to 9 eV, the mean ε₂, smoothed by 0.1 eV, has peaks of 22 at 2.0 eV and 9.2 at 6.7 eV.", "Light of 589 nm lies above the direct gap, so the index there is the real part of a complex one, which we haven't tested and which can change fast with the wavelength. The mean index doesn't rise from 656 nm to 486, where it is 6.16 and 1.60, so it has no Abbe number.", "Sunlight (AM1.5G) offers 25.0 mA/cm² above the band gap of 1.61 eV, of which a film 500 nm thick on a mirror, with no reflection at its front, absorbs 22.3 by direct transitions. With only the radiative loss of a perfect absorber with that gap, a film's efficiency would be 26.9%. That is as uncertain as the absorption near the edge.", "The shift exceeds the gap that it corrects, so the strength of the absorption near the edge is uncertain. Where that absorption is strong, the index is uncertain too, even at long wavelengths. In a magnet one shift for all transitions is crude, and those within an ion's own shell, which colour many such crystals, are missing. The 4f electrons of Tb are held in the core, so every transition from or to them is missing, and the real crystal can absorb light below these onsets. r²SCAN misplaces the f levels of Yb, so the transitions from or to them are unreliable.", "The order of its spins splits polarisations that the given structure makes alike, so the spread of the onsets is unsure, and the birefringence may owe something to that order."]}, "run_times": {"this_property": ["Our DFT code, HSE06 single point with band energies (20 atoms, 20 k-points, bands at 8 k-points, spin-polarised): 40 min on 16 vCPUs (AMD EPYC).", "Our DFT code, r²SCAN single point with independent-particle optics, 2 runs (20 atoms, 240 k-points, spin-polarised): 2.6 min (1 k-point for the optics, 65 empty bands) and 70 min (124 empty bands, k·p interpolation between the k-points) on 16 vCPUs (Intel Xeon).", "Together these used 30 vCPU-hours."]}}